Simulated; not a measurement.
{"formula": "Gd2WO6", "space_group": "P2/c", "property": "lattice thermal conductivity", "of": {"temperature_K": 300}, "method": {"name": "the phonons' Boltzmann equation with three-phonon, four-phonon and isotope scattering but none by spins, and wave-like tunnelling between branches, on forces from r²SCAN", "program": "The DFT code, phono3py 4.13 and FourPhonon 1.3, with our own scripts for the force constants", "known_error": "In our test of r²SCAN near 300 K on 44 crystals that are bonded in three dimensions, it lay typically 13% above single crystals' measured values and 50% above polycrystals', and one in ten was off by a factor of 2. None of those was a metal or a magnet, or held hydrogen."}, "notes": ["The crystal is taken as perfectly ordered, and any mixing of its elements on one kind of site, as in a solid solution, would usually lower the conductivity, and greatly if their masses differ widely.", "The conductivity is a mean over directions, for the perfect lattice as it is at 0 K, whether or not that survives to this temperature.", "The force constants were fitted to the forces in 70 randomly displaced supercells, with Born charges found by perturbation theory with PBEsol+U, on the crystal as relaxed in that, with a U of 6.2 eV on W.", "The forces are those of the antiferromagnetic state that was calculated, at 0 K. Heat that the spins carry is left out, and so is their scattering of phonons. That scattering would lower the lattice's part, above all where the spins are disordered. In our test at 300 K, MnF₂, MnO and MnTe, and NiO and Fe₂O₃ with a U, came out at 0.7 to 1.4 times their measured conductivities, but Cr₂O₃ at 3.4 times.", "The strongest bonds set the cubic forces' share, which says little of a loosely held atom.", "The carriers' medians are weighted by the heat that each mode carries, and that of the free path needn't be the product of the other two. These medians follow whichever modes still carry the heat, so more scattering can raise them.", "Branches are counted from the lowest at each wavevector.", "The phonons' mesh has 135 wavevectors, and a listed mode's share of the heat is that of all its equivalent wavevectors together. The modes nearest Γ also stand for the longer waves that the mesh misses, so their shares, and those of the lowest frequencies, depend on the mesh.", "Tunnelling between branches is in the conductivity, and is left out of the shares of the heat and of the medians.", "An element's sites are numbered in the order in which the structure lists them.", "The heat capacity and the diffusivity too are the vibrations' alone.", "Wavevectors q are in the reciprocal axes of the conventional cell.", "The values leave out spin–orbit coupling.", "The remaining notes are on the crystal's structure and ground state.", "In a wide-gap oxide of Ti, V, Nb, Ta, Mo or W, the gap in r²SCAN is typically 0 to 15% below the measured edge of absorption, by our tests.", "r²SCAN can choose the wrong magnetic order, or give one to a crystal that really has none."], "caution": "The crystal's structure or ground state is in some doubt; see the notes after the results.", "values": {"conductivity_W_per_m_K": 4.2, "conductivity_by_axis_W_per_m_K": {"a": 3.7, "b": 5.1, "c": 3.9}, "isotopically_pure_conductivity_W_per_m_K": 4.2, "conductivity_in_100_nm_grains_W_per_m_K": 2.9, "conductivity_by_axis_within_one_100_nm_grain_W_per_m_K": {"a": 2.6, "b": 3.3, "c": 2.7}, "frequency_below_which_heat_is_carried_in_100_nm_grains_cm-1": {"50%": 64, "90%": 171}, "percent_of_heat_by_the_lowest_three_branches_in_100_nm_grains": 52, "lattice_thermal_diffusivity_mm2_per_s": 1.7, "isochoric_heat_capacity_MJ_per_m3_K": 2.49, "heat_carriers": {"median_free_path_nm": 42, "median_speed_km_per_s": 2.6, "median_lifetime_ps": 14, "percent_of_heat_capacity_that_carries_half_the_heat": 0.51}, "frequency_below_which_heat_is_carried_cm-1": {"50%": 48, "90%": 131}, "percent_of_heat_by_frequency_cm-1": {"0 to 50": 51, "50 to 100": 32, "100 to 150": 9, "150 to 200": 2, "200 to 250": 1, "250 to 300": 1, "over 300": 4}, "percent_of_heat_by_branch": {"1": 20, "2": 27, "3": 18, "4": 4, "5": 5, "6": 4, "7 to 108": 22}, "modes_that_carry_the_most_heat": [{"branch": 3, "at": "q = (0, 1/9, 0)", "equivalent_wavevectors": 2, "frequency_cm-1": 40, "speed_km_per_s": 5.6, "lifetime_ps": 52, "percent_of_heat": 7.8}, {"branch": 2, "at": "q = (1/5, 1/9, 0)", "equivalent_wavevectors": 4, "frequency_cm-1": 34, "speed_km_per_s": 2.8, "lifetime_ps": 42, "percent_of_heat": 3.6}, {"branch": 1, "at": "q = (0, 0, 1/3)", "equivalent_wavevectors": 2, "frequency_cm-1": 29, "speed_km_per_s": 2.8, "lifetime_ps": 50, "percent_of_heat": 3.2}, {"branch": 5, "at": "q = (0, 1/9, 1/3)", "equivalent_wavevectors": 4, "frequency_cm-1": 66, "speed_km_per_s": 4.8, "lifetime_ps": 11, "percent_of_heat": 3.2}, {"branch": 3, "at": "q = (1/5, 0, 0)", "equivalent_wavevectors": 2, "frequency_cm-1": 45, "speed_km_per_s": 4.6, "lifetime_ps": 23, "percent_of_heat": 3.2}, {"branch": 2, "at": "q = (1/5, 1/9, −1/3)", "equivalent_wavevectors": 4, "frequency_cm-1": 40, "speed_km_per_s": 2.6, "lifetime_ps": 38, "percent_of_heat": 3.1}, {"branch": 2, "at": "q = (0, 1/9, 0)", "equivalent_wavevectors": 2, "frequency_cm-1": 21, "speed_km_per_s": 3.0, "lifetime_ps": 71, "percent_of_heat": 3.0}, {"branch": 2, "at": "q = (0, 0, 1/3)", "equivalent_wavevectors": 2, "frequency_cm-1": 30, "speed_km_per_s": 3.0, "lifetime_ps": 37, "percent_of_heat": 2.6}], "heat_capacity_weighted_anharmonic_linewidth_percent_of_frequency": 2.1, "cubic_forces_at_classical_thermal_displacements_percent_of_harmonic": 14, "four_phonon_percent_of_heat_carrying_phonons_scattering": 4, "tunnelling_percent_of_conductivity": 11}, "structure": {"cell": {"a": 7.702, "b": 5.405, "c": 11.492, "beta": 104.12}, "sites": [["Gd", "2e", 0, 0.1825, 0.25], ["Gd", "2f", 0.5, 0.2363, 0.25], ["Gd", "4g", 0.2991, 0.3085, 0.9229], ["W", "4g", 0.2208, 0.248, 0.6128], ["O", "4g", 0.0069, 0.1414, 0.889], ["O", "4g", 0.1362, 0.3483, 0.4544], ["O", "4g", 0.2092, 0.4909, 0.2266], ["O", "4g", 0.2826, 0.0378, 0.7691], ["O", "4g", 0.3527, 0.0142, 0.0703], ["O", "4g", 0.4354, 0.4624, 0.6038]], "relaxed_in": "r²SCAN", "starting_structure": "a guess, made by putting other elements into another crystal's structure, and relaxing or resizing it with learned potentials"}, "ground_state": {"method": "r²SCAN", "program": "dft", "energy_above_hull_meV_per_atom": 0, "magnetic_order": "antiferromagnetic", "kind_of_order_is_decided_in_this_method": false}, "notes_on_the_results": {"notes": ["The conductivity would be 4% higher without four-phonon scattering, and unchanged in the relaxation-time approximation.", "Our own correction for the longest sound waves, which phono3py's mesh samples poorly, gives 17% of the conductivity.", "The grains' walls are taken to scatter every phonon. The conductivity in grains includes 0.48 W/(m K) of tunnelling, which was calculated again with the walls' scattering added to the modes' widths. The values by axis within one grain include tunnelling.", "Tunnelling isn't calculated again for the mean values without four-phonon scattering and with one isotope of each element, but is held at 0.48 W/(m K).", "By the fitted force constants, the lowest optical mode at Γ is 65 cm⁻¹, moving the atoms mostly along a, with 62% of its kinetic energy on Gd (28% on Gd2 and 19% on Gd3) and 29% on W; and the lowest mode of the waves that double the cell, at q = (0, 0, 1/2), is 42 cm⁻¹, moving the atoms mostly along a, with 56% of its kinetic energy on Gd (26% on Gd3 and 16% on Gd2), 31% on W and 13% on O. A mode can be low because its atoms are heavy, so these shares needn't show which atom is held most loosely.", "A separate calculation of its harmonic spectrum, by frozen waves, found no imaginary mode at its own wavevectors.", "The remaining notes are on the crystal's structure and ground state.", "The magnetic order is undecided, since the lowest states are too close to rank with confidence."]}, "run_times": {"this_property": ["Drawing of randomly displaced supercells: 8 s on 4 vCPUs (Intel Xeon).", "r²SCAN single point, 74 runs (spin-polarised): from 26 s (108 atoms, 2 k-points) to 3.7 min (180 atoms, 6 k-points) on 16 vCPUs (AMD EPYC), summing to 89 min.", "PBEsol+U single point (36 atoms, 18 k-points, spin-polarised): 49 s on 4 vCPUs (AMD EPYC).", "PBEsol+U single point (36 atoms, 105 k-points, spin-polarised): 79 s on 16 vCPUs (AMD EPYC).", "PBEsol+U relaxation (36 atoms, 18 k-points, spin-polarised, 6 steps): 35 s on 16 vCPUs (AMD EPYC).", "PBEsol+U single point with band energies, 2 runs (36 atoms, 105 k-points, spin-polarised): 71 s (bands at 6 k-points) and 2.0 min (bands at 77 k-points) on 16 vCPUs (AMD EPYC).", "PBEsol+U DFPT permittivity and Born charges with their ground state (36 atoms, 18 k-points, further k-points of its own for the field's response, spin-polarised): 2.1 min on 16 vCPUs (AMD EPYC).", "phono3py and FourPhonon, phonon Boltzmann transport with three-phonon scattering and randomly sampled four-phonon processes, after a fit of force constants to given forces (36 atoms, 135 three-phonon q-points): 27 min on 16 vCPUs (AMD EPYC).", "Together these used 33 vCPU-hours."]}}